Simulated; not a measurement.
{"formula": "La2Mo2O9", "space_group": "P1", "property": "relaxed structure and formation energy", "method": {"name": "r²SCAN", "program": "dft", "known_error": "On oxides and halides in our tests, it missed measured formation enthalpies by 0.07 eV per atom and volumes by 1% on average. Its competing phases and elements may have used any of our builds. Put on one zero, their energies agreed within 0.13 meV per atom in nine of ten, but about one magnetic run in fifty ended in another state."}, "notes": ["DFT took every step of the relaxation. No distortion of lower symmetry was looked for, except any that an order of spins or orbitals brings, so the crystal may be unstable against one.", "The hull is built from a list of measured and predicted phases of these elements, in the same method. Most of those were relaxed by a learned potential and then loosely by DFT, which in a few left the potential's cell as it was.", "In our tests the cohesive energies of 22 transition metals missed by 0.4 eV per atom on average, and a compound carries its elements' errors in proportion.", "A label such as La1 counts that element's sites, in the structure's order.", "The formation energy is relative to double hcp La, bcc Mo and O₂ molecules.", "In a wide-gap oxide of Ti, V, Nb, Ta, Mo or W, the gap in r²SCAN is typically 0 to 15% below the measured edge of absorption, by our tests."], "caution": "Some of these results are doubtful; see the notes after them.", "structure": {"cell": {"a": 7.049, "b": 7.21, "c": 7.323, "alpha": 93.56, "beta": 90.48, "gamma": 88.6}, "sites": [["La", "1a", 0, 0, 0], ["La", "1a", 0.2243, 0.4189, 0.3032], ["La", "1a", 0.5139, 0.2349, 0.8321], ["La", "1a", 0.744, 0.7601, 0.5812], ["Mo", "1a", 0.0463, 0.4173, 0.7728], ["Mo", "1a", 0.1914, 0.9126, 0.4744], ["Mo", "1a", 0.5294, 0.7876, 0.0215], ["Mo", "1a", 0.7017, 0.2966, 0.3609], ["O", "1a", 0.0478, 0.0057, 0.6553], ["O", "1a", 0.1965, 0.3296, 0.9676], ["O", "1a", 0.212, 0.0704, 0.3015], ["O", "1a", 0.2578, 0.3506, 0.6272], ["O", "1a", 0.3657, 0.681, 0.1657], ["O", "1a", 0.3533, 0.9614, 0.9479], ["O", "1a", 0.4094, 0.8444, 0.5642], ["O", "1a", 0.5364, 0.256, 0.1753], ["O", "1a", 0.5798, 0.5974, 0.8576], ["O", "1a", 0.5673, 0.4993, 0.4459], ["O", "1a", 0.6667, 0.1195, 0.5116], ["O", "1a", 0.7178, 0.8383, 0.1839], ["O", "1a", 0.7033, 0.9432, 0.8522], ["O", "1a", 0.8563, 0.2843, 0.8597], ["O", "1a", 0.9132, 0.2711, 0.2247], ["O", "1a", 0.9069, 0.4335, 0.5476], ["O", "1a", 1.02, 0.6583, 0.8346], ["O", "1a", 1.0519, 0.7246, 0.3853]], "relaxed_in": "r²SCAN", "before_relaxation": {"source": "a calculated one from the Materials Project", "space_group": "P1", "cell": {"a": 7.271, "b": 7.29, "c": 7.349, "alpha": 89.47, "beta": 88.35, "gamma": 87.76}, "sites": [["La", "1a", 0, 0, 0], ["La", "1a", 0.1651, 0.4587, 0.3198], ["La", "1a", 0.4777, 0.2502, 0.8201], ["La", "1a", 0.69, 0.7537, 0.5699], ["Mo", "1a", 0.0142, 0.4373, 0.7853], ["Mo", "1a", 0.1644, 0.9342, 0.4663], ["Mo", "1a", 0.4906, 0.7853, 0.0049], ["Mo", "1a", 0.6569, 0.2774, 0.3377], ["O", "1a", 0.0713, 0.0121, 0.6798], ["O", "1a", 0.1571, 0.3353, 0.9775], ["O", "1a", 0.2263, 0.1237, 0.327], ["O", "1a", 0.2306, 0.3833, 0.6367], ["O", "1a", 0.2867, 0.6867, 0.1247], ["O", "1a", 0.322, 0.9911, 0.9545], ["O", "1a", 0.3528, 0.7762, 0.5035], ["O", "1a", 0.5121, 0.2767, 0.147], ["O", "1a", 0.5381, 0.596, 0.8426], ["O", "1a", 0.5575, 0.4664, 0.4654], ["O", "1a", 0.6194, 0.0846, 0.4865], ["O", "1a", 0.6466, 0.7845, 0.1882], ["O", "1a", 0.654, 0.9394, 0.843], ["O", "1a", 0.8291, 0.278, 0.8419], ["O", "1a", 0.8884, 0.2654, 0.2408], ["O", "1a", 0.9132, 0.4983, 0.5445], ["O", "1a", 0.9663, 0.6672, 0.8669], ["O", "1a", 0.9831, 0.8211, 0.3509]]}}, "values": {"formation_energy_eV_per_atom": -2.877, "energy_above_hull_meV_per_atom": 18, "cohesive_energy_eV_per_atom": 6.31, "band_gap_eV": 3.11, "gap_is_direct": true, "least_direct_gap_eV": 3.11, "density_g_per_cm3": 5.49, "volume_Å3_per_atom": 14.28, "magnetic_order": "none", "dimensions_of_bonding": 3, "is_polar": true, "nearest_neighbours_Å": {"Mo–O": 1.74, "La–O": 2.33}, "neighbours": {"La1": "9 O at 2.38 to 2.80 Å [2 more O at 3.56 to 3.66 Å]", "La2": "9 O at 2.43 to 2.87 Å", "La3": "8 O at 2.45 to 2.67 Å [1 more O at 3.42 Å]", "La4": "10 O at 2.33 to 3.00 Å", "Mo1": "5 O at 1.77 to 1.92 Å", "Mo2": "4 O (1 at 1.74, 2 at 1.76 and 1 at 1.78 Å) [MoO₄ tetrahedron, angles 101 to 114°]", "Mo3 and Mo4": "5 O (4 at 1.76 to 1.84 and 1 at 2.14 to 2.19 Å)", "O1, O3, O8, O9, O10, O11, O14, O15, O17 and O18": "1 Mo at 1.76 to 1.81 Å and 2 La at 2.44 to 2.84 Å", "O2": "1 Mo at 1.90 Å and 3 La (1 at 2.51, 1 at 2.52 and 1 at 2.80 Å)", "O4 and O6": "1 Mo at 1.84 to 1.88 Å and 2 La at 2.46 to 2.53 Å", "O5 and O7": "1 Mo at 1.74 to 1.79 Å and 1 La at 2.43 Å", "O12": "1 Mo at 1.80 Å and 2 La at 2.74 and 3.00 Å", "O13": "1 Mo at 2.14 Å and 3 La (1 at 2.33, 1 at 2.38 and 1 at 2.47 Å)", "O16": "2 Mo at 1.92 and 2.19 Å (145° apart) and 2 La at 2.59 and 2.87 Å"}, "shortest_distances_of_other_pairs_Å": {"La–Mo": 3.48, "La–La": 3.88, "Mo–Mo": 3.93}, "lowest_mixture_of_other_formulas": [{"formula": "La6Mo8O33", "space_group": "P2_1", "share_of_atoms": 0.723, "formation_energy_eV_per_atom": -2.785}, {"formula": "La2MoO6", "space_group": "I4_1/acd", "share_of_atoms": 0.277, "formation_energy_eV_per_atom": -3.18, "structure_is_from": "the Materials Project"}], "energy_above_that_mixture_meV_per_atom": 18}, "notes_on_the_results": {"notes": ["The crystal's relaxation moved far from the starting structure.", "Through its 8 to 10 O, each La shares faces with 0 to 2 La, edges with 2 to 4 La and 2 to 4 Mo, and corners with 1 to 3 La and 3 to 5 Mo. Through its 4 to 5 O, each Mo shares edges with 1 to 4 La, and corners with 3 to 5 La and 0 to 1 Mo (Mo–O–Mo 145°).", "Started from a learned potential's guess instead, DFT ends with 20 of the 26 atoms over 0.15 Å from the places that are given, by up to 0.91 Å for O, in a cell that is strained by up to 4%. That is 107 meV higher for all 26 atoms together.", "Another structure of this formula, one built by analogy in space group P-1, lies 18 meV per atom below the crystal. That structure has a formation energy of −2.894 eV per atom and 13.5 Å³ per atom, and is listed with 26 atoms in its primitive cell. On its own mesh of k-points, that structure's gap is 2.9 eV in r²SCAN.", "No moments survive from a start with parallel spins.", "The band gap is direct, at Γ."]}, "run_times": {"relaxation_and_ground_state": ["The learned potential PET-MAD, first guess at the structure, which DFT may not use (26 atoms): 25 s on 4 vCPUs (AMD EPYC).", "r²SCAN single point, 4 runs (26 atoms): from 21 s to 27 s (both of those: 108 k-points) on 16 vCPUs (AMD EPYC), summing to 1.7 min.", "r²SCAN relaxation, 3 runs (26 atoms): from 17 s (16 k-points, 10 steps) to 25 s (36 k-points, 8 steps) on 16 vCPUs (AMD EPYC), summing to 62 s.", "r²SCAN single point with band energies, 2 runs (26 atoms, 36 k-points): 22 s (bands at 30 k-points) and 32 s (bands at 104 k-points) on 16 vCPUs (AMD EPYC).", "Together these used 59 vCPU-minutes."]}}